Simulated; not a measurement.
{"formula": "RbZn2SbH2", "space_group": "Cmcm", "property": "spin–orbit splittings at the band edges", "method": {"name": "r²SCAN with spin–orbit coupling", "program": "dft", "known_error": "In our tests on 11 semiconductors with no atom heavier than tellurium, r²SCAN's split-off energies were typically 5% under the measured ones (in Carrier and Wei, arXiv:cond-mat/0403409), while its gaps are usually too narrow, and its spin splittings have had only one test against measurement (Sakano et al., arXiv:1205.3005)."}, "notes": ["The bands, and so the gap, were made self-consistent with spin–orbit coupling, with no atom moved.", "The crystal has an inversion, which with time reversal keeps every level twofold, so no band's spins are split.", "Coordinates of k are in the reciprocal axes of the conventional cell.", "The remaining notes are on the crystal's structure and ground state.", "The gap in r²SCAN is typically 20 to 30% too narrow, by our tests."], "structure": {"cell": {"a": 7.865, "b": 13.869, "c": 5.07}, "sites": [["Rb", "4c", 0, 0.166, 0.25], ["Zn", "8e", 0.3265, 0, 0], ["Sb", "4c", 0, 0.6416, 0.25], ["H", "8g", 0.1943, 0.9557, 0.25]], "relaxed_in": "r²SCAN", "starting_structure": "a calculated one from the Alexandria database"}, "values": {"r²SCAN_gap_without_the_coupling_eV": 1.65, "r²SCAN_gap_with_the_coupling_eV": 1.57, "valence_top_at": "Γ", "conduction_bottom_at": "near k = (0.5, 0, 0)", "valence_spin_splitting_meV": 0, "valence_spin_splitting_coefficient_α_eV_Å": 0, "conduction_spin_splitting_meV": 0, "conduction_spin_splitting_coefficient_α_eV_Å": 0}, "ground_state": {"method": "r²SCAN", "program": "dft", "energy_above_hull_meV_per_atom": 34, "magnetic_order": "none"}, "notes_on_the_results": {"notes": ["Without the coupling, neither edge is a threefold level that lies clear of the other bands, so no split-off energy is given."]}, "run_times": {"this_property": ["r²SCAN+SOC single point with band energies (12 atoms, 45 k-points, with a search for the band edges over many further k-points): 5 s on 16 vCPUs (AMD EPYC)."]}}